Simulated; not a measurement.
{"formula": "ZnBeSe2", "space_group": "Pmn2_1", "property": "Bader charges", "method": {"name": "r²SCAN, with Bader's analysis of the density", "program": "our DFT code", "known_error": "In our tests on over 100 crystals, our DFT code's and VASP's mean charges of an element differed by 0.01 e in the median, and by about 0.3 e at most, in perchlorates, where our DFT code's match a calculation with all the electrons."}, "notes": ["Sites are numbered by element in the order of the structure's list, and are given only where an element's atoms differ by 0.05 e or more.", "A Bader charge is not an oxidation state: in a salt it's usually smaller, and in an alloy it also counts how the atoms share the space.", "Our own script averages the atoms' charges, and gives any maximum of the density on a bond between two like atoms of a non-metal or metalloid to those atoms.", "The remaining notes are on the crystal's structure and ground state.", "The gap in r²SCAN is typically 20 to 30% too narrow, by our tests."], "values": {"mean_charges_e": {"Zn": 0.83, "Be": 1.64, "Se": -1.23}, "charges_of_unlike_sites_e": {"Se1": -1.04, "Se2": -1.42}, "mean_basin_volumes_Å3": {"Zn": 13.9, "Be": 2.5, "Se": 31.5}}, "structure": {"cell": {"a": 3.807, "b": 6.664, "c": 6.265}, "sites": [["Zn", "2a", 0, 0.0917, 0], ["Be", "2a", 0, 0.4218, 0.4977], ["Se", "2a", 0, 0.105, 0.3867], ["Se", "2a", 0, 0.435, 0.8619]], "relaxed_in": "r²SCAN", "starting_structure": "a calculated one from the Alexandria database"}, "ground_state": {"method": "r²SCAN", "program": "our DFT code", "energy_above_hull_meV_per_atom": 33, "magnetic_order": "none"}, "run_times": {"this_property": ["Our DFT code, r²SCAN single point with Bader charges (8 atoms, 224 k-points): 24 s on 4 vCPUs (AMD EPYC)."]}}